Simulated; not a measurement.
{"formula": "HfTeSe4", "space_group": "C2/m", "property": "band gap", "method": {"name": "HSE06, without phonons or spin–orbit coupling, but for the values that name the coupling", "program": "dft", "known_error": "In our tests on 150 semiconductors to which it gave 1 to 4 eV, HSE06 missed the measured gap by 0.3 eV on average, and was up to about 1 eV too narrow in ionic ones."}, "notes": ["The change that spin–orbit coupling makes to the gap is from HSE06 made self-consistent with it.", "In our tests on 16 gaps under 4 eV, HSE06 with the coupling was 0.2 eV narrower than measured on average, and it can be 1 eV narrower in an ionic crystal.", "Coordinates of k are in the reciprocal axes of the conventional cell."], "values": {"band_gap_eV": 1.02, "gap_type": "direct", "valence_top_at": "zone-boundary point k = (0, 0, 0.5)", "conduction_bottom_at": "zone-boundary point k = (0, 0, 0.5)", "least_direct_gap_eV": 1.02, "band_gap_with_spin_orbit_eV": 0.86, "least_direct_gap_with_spin_orbit_eV": 0.86}, "structure": {"cell": {"a": 14.006, "b": 3.832, "c": 6.795, "beta": 118.46}, "sites": [["Hf", "2a", 0, 0, 0], ["Te", "2d", 0, 0.5, 0.5], ["Se", "4i", 0.1301, 0, 0.8101], ["Se", "4i", 0.375, 0, 0.7173]], "relaxed_in": "r²SCAN+rVV10", "starting_structure": "a calculated one from the Alexandria database"}, "ground_state": {"method": "r²SCAN+rVV10", "program": "dft", "energy_above_hull_meV_per_atom": 31, "band_gap_eV": 0.77, "band_gap_with_spin_orbit_eV": 0.64, "magnetic_order": "none"}, "run_times": {"this_property": ["HSE06 single point with band energies, 2 runs (6 atoms): 13 s (36 k-points, bands at 1 k-point) and 34 s (108 k-points, bands at 4 k-points) on 16 vCPUs (AMD EPYC).", "HSE06+SOC single point with band energies (6 atoms, 36 k-points, bands at 1 k-point): 1.9 min on 16 vCPUs (AMD EPYC).", "Together these used 43 vCPU-minutes."]}}